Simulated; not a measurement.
{"formula": "InSb", "space_group": "F-43m", "property": "a dopant's or impurity's charge states, levels and formation energy", "of": {"defect": "Li on In's site"}, "series": ["Guests on In's site in InSb (F-43m)", "Li on In's site in different crystals"], "results": {"r²SCAN+rVV10": {"method": {"name": "r²SCAN+rVV10 supercell at one k-point, searched from several starting structures in PBEsol, corrected for its size, and set against HSE06's band edges, with the energies of the states that are stable or nearly so from a larger supercell of 128 atoms at four k-points", "program": "VASP 6.6.1 for the supercells and the alignment of the band edges, and our DFT code for the host's permittivities, gap in HSE06 and competing phases, with our own scripts for the search, the relaxations and the size correction", "known_error": "As it's run here, against 16 measured levels of s and p elements on a site (12 in Si or Ge), this method was 0.09 eV off on average, or 7% of the gap (34% at worst), where guessing mid-gap is 31% off. That passed our mark. It gave no value for 2 more. For impurities of all sorts it missed our pass mark in Ge, since it lacked over a fifth of the levels and it often mistook the change from one guest to another: 29 levels were 24% of the gap off on average, and mostly too high. The tests of the method as it's run here weren't blind: the calculation, and our rules for which values count, were refined after results on those cases had been seen, though nothing was fitted to them. Formation energies were checked only for 8 interstitial 3d metals in Si, and were 0.43 eV (16%) from measured ones on average, and mostly too low.", "formation_energies": "They are VASP's, all raised by 0.01 eV, which is our DFT code's difference from it on single points at a charge of −2, each with its own elements. That is because VASP's PAW files here are lighter."}, "values": {"host_band_gap_in_HSE06_eV": 0.36, "stable_charges": [0, -1, -2], "further_charges_may_be_stable": true, "transition_levels": [{"charges": "0/-1", "rests_on": "a hydrogen-like model with r²SCAN's band mass", "above_valence_band_eV": 0.02, "below_conduction_band_eV": 0.34, "kind": "shallow acceptor"}, {"charges": "-1/-2", "rests_on": "a hydrogen-like model with r²SCAN's band mass", "above_valence_band_eV": 0.07, "below_conduction_band_eV": 0.29, "kind": "shallow acceptor"}], "formation_energy_with_fermi_level_at_valence_band_top_eV": {"0": 1.72, "-1": 1.74, "-2": 1.8}, "formation_energy_with_fermi_level_in_mid_gap_eV": 1.44, "growth_for_these_energies": {"favours_the_defect": "most", "chemical_potentials_from_elements_at_0_K_eV": {"Li": -0.98, "In": -0.41}, "in_equilibrium_with": ["elemental Sb", "solid Li₂Sb from the Materials Project"]}}, "bader_charges": {"method": "Bader's partition of r²SCAN+rVV10's density in our DFT code, on VASP's structures and spins, in units of e. They are usually much smaller than formal charges.", "by_the_cell's_charge": {"−2": {"guest": 0.84, "atom_that_it_replaces": 0.53, "nearest_neighbours": [{"element": "Sb", "count": 4, "mean_charge": -0.66, "in_the_perfect_crystal": -0.53}]}}}, "second_code": {"method": "Our DFT code repeated the stable states in r²SCAN+rVV10 as single points on VASP's structures and spins, with its own PAW files and its own energies of the elements. It then searched each for a lower electronic state, with the spin free and the atoms held. The structures, the band edges, any change in a larger supercell and any hydrogen-like estimate are taken from the first calculation, so those aren't checked.", "formation_energy_from_the_elements_in_mid_gap": {"VASP_eV": 0.85, "dft_eV": 0.87, "difference_as_percent": 1.5}, "search_by_charge": {"−2": "It found no state more than 0.05 eV lower."}}}, "HSE06": {"method": {"name": "HSE06 supercell at one k-point, with the atoms relaxed from where r²SCAN+rVV10 left them after a search in PBEsol, and corrected for its size, with r²SCAN+rVV10's changes of energy in a larger supercell of 128 atoms at four k-points", "program": "Our DFT code, after the semilocal runs in VASP 6.6.1, with our own scripts for the search, the relaxations and the size correction", "known_error": "As it's run here, against 18 measured levels of s and p elements on a site (13 in Si or Ge), this method was 0.08 eV off on average, or 9% of the gap (36% at worst), and mostly too high, where guessing mid-gap is 32% off. That passed our mark. For impurities of all sorts it missed our pass mark in Ge, since it lacked over a fifth of the levels and it often mistook the change from one guest to another: 30 levels were 24% of the gap off on average, and mostly too high. The tests of the method as it's run here weren't blind: the calculation, and our rules for which values count, were refined after results on those cases had been seen, though nothing was fitted to them."}, "values": {"host_band_gap_eV": 0.36, "stable_charges": [0, -1, -2], "further_charges_may_be_stable": true, "transition_levels": [{"charges": "0/-1", "rests_on": "a hydrogen-like model with r²SCAN's band mass", "above_valence_band_eV": 0.02, "below_conduction_band_eV": 0.35, "kind": "shallow acceptor"}, {"charges": "-1/-2", "rests_on": "a hydrogen-like model with r²SCAN's band mass", "above_valence_band_eV": 0.07, "below_conduction_band_eV": 0.3, "kind": "shallow acceptor"}]}}, "DD-RSH-CAM": {"method": {"name": "DD-RSH-CAM supercell at one k-point, with the atoms relaxed from where r²SCAN+rVV10 left them after a search in PBEsol, and corrected for its size, with r²SCAN+rVV10's changes of energy in a larger supercell of 128 atoms at four k-points", "program": "Our DFT code, after the semilocal runs in VASP 6.6.1, with our own scripts for the search, the relaxations and the size correction", "known_error": "As it's run here, against 16 measured levels of s and p elements on a site (13 in Si or Ge), this method was 0.10 eV off on average, or 10% of the gap (42% at worst), and mostly too high, where guessing mid-gap is 31% off. That passed our mark. It gave no value for 2 more. For impurities of all sorts it missed our pass mark in Ge, since it lacked over a fifth of the levels and it often mistook the change from one guest to another: 30 levels were 23% of the gap off on average, and mostly too high. The tests of the method as it's run here weren't blind: the calculation, and our rules for which values count, were refined after results on those cases had been seen, though nothing was fitted to them."}, "values": {"host_band_gap_eV": 0.44, "stable_charges": [0, -1, -2], "further_charges_may_be_stable": true, "transition_levels": [{"charges": "0/-1", "rests_on": "a hydrogen-like model with r²SCAN's band mass", "above_valence_band_eV": 0.02, "below_conduction_band_eV": 0.42, "kind": "shallow acceptor"}, {"charges": "-1/-2", "rests_on": "a hydrogen-like model with r²SCAN's band mass", "above_valence_band_eV": 0.07, "below_conduction_band_eV": 0.37, "kind": "shallow acceptor"}]}}}, "agreement": "The functionals r²SCAN+rVV10, HSE06 and DD-RSH-CAM agree that this defect can turn negative (an acceptor level), and that it is stable at a charge of 0, −1 and −2. A level counts here however deep it is, and needn't dope the crystal. Further charges may be stable in each. Of the levels that can be compared, (−1/−2) differs most: r²SCAN+rVV10, HSE06 and DD-RSH-CAM make it shallow by the same hydrogen-like model, and differ by 3% of the gap. These results aren't independent: the hybrids start from r²SCAN+rVV10's structures and spins, or from each other's, and try no other charge, and r²SCAN+rVV10 takes HSE06's band edges.", "formation_energy_from_the_elements_in_mid_gap": {"about": "The guest comes from its element at 0 K, and any atom that it replaces returns to its own, so no compound limits their chemical potentials. The Fermi level is in the middle of HSE06's gap, and each method has its own lowest charge there. The elements have r²SCAN's structures and magnetic orders in each method, but for weak moments and moves worth under 0.05 eV, and any change that r²SCAN found in a larger supercell is added in each. Unless it's noted otherwise, the r²SCAN and rev-vdW-DF2 values are VASP's, shifted by our DFT code's difference from it on single points in r²SCAN. The HSE06 value comes from the same code and supercells as its levels, with no dispersion forces. The rev-vdW-DF2 value comes from single points in VASP on r²SCAN's structures and spins, at each charge within 0.5 eV of the lowest in r²SCAN. HSE06's and rev-vdW-DF2's formation energies haven't been checked against measurements.", "r²SCAN+rVV10": {"program": "VASP, shifted towards our DFT code", "charge": -2, "energy_eV": 0.87}, "HSE06": {"program": "our DFT code", "charge": -2, "energy_eV": 0.86, "by_charge_with_fermi_level_at_valence_band_top_eV": {"−2": 1.22}}, "rev-vdW-DF2": {"program": "VASP, shifted towards our DFT code", "charge": -2, "energy_eV": 0.48}, "agreement": {"on_the_sign": "they agree", "spread_eV": 0.39, "spread_as_percent_of_the_mean_size": 53}}, "explaining_quantities": {"about": "These are for the first supercell, and the charges that came out stable, except those whose energy is only an estimate. Each functional relaxes from the last one's structure, and stops once it's predicted to gain under 8 meV more (16 in r²SCAN, after its first step), so distances may be a few hundredths of an Å off its own minimum, or still the last one's. One k-point can split bonds that should be equal, by as much as 6% for a soft centre in a narrow gap, and so a splitting of that size doesn't show a real distortion. A guest's move off its site may be false too. Orbitals are Kohn–Sham ones at the supercell's one k-point, which misses the band edges, and count from that functional's own valence-band top with no correction for the cell's charge, so they aren't transition levels. The nearest atoms needn't all be bonded.", "host_band_edges_on_r²SCAN+rVV10's_structure_with_the_mean_potentials_aligned": {"r²SCAN+rVV10": {"valence_band_top_eV": 0.0, "conduction_band_bottom_eV": 0.11}, "HSE06": {"valence_band_top_eV": -0.2, "conduction_band_bottom_eV": 0.16}}, "host_static_permittivity_in_HSE06_principal_values": [16.0, 16.0, 16.0], "r²SCAN+rVV10": {"moments_and_shares": "within VASP's atomic spheres", "nearest_atoms_of_the_replaced_atom_Å": {"Sb": [2.82, 2.82, 2.82, 2.82]}, "by_charge": {"-2": {"no_atom_moved_in_this_functional": true, "nearest_atoms_Å": {"Sb": [2.61, 2.61, 2.66, 2.67]}, "guest_off_its_site_Å": 0.24, "largest_move_of_a_host_atom_Å": 0.34, "the_cell's_moment_μB": 0, "highest_filled_orbital": {"eV": -0.01, "percent_on_the_guest": 1}, "lowest_empty_orbital": {"eV": 1.26, "percent_on_the_guest": 0}}}}, "HSE06": {"moments_and_shares": "Hirshfeld's and Voronoi's, in our DFT code", "nearest_atoms_of_the_replaced_atom_Å": {"Sb": [2.82, 2.82, 2.82, 2.82]}, "by_charge": {"-2": {"nearest_atoms_Å": {"Sb": [2.62, 2.62, 2.67, 2.68]}, "guest_off_its_site_Å": 0.22, "largest_move_of_a_host_atom_Å": 0.31, "the_cell's_moment_μB": 0, "highest_filled_orbital": {"eV": -0.06, "percent_on_the_guest": 2}, "lowest_empty_orbital": {"eV": 1.61, "percent_on_the_guest": 0}}}}, "DD-RSH-CAM": {"moments_and_shares": "Hirshfeld's and Voronoi's, in our DFT code", "nearest_atoms_of_the_replaced_atom_Å": {"Sb": [2.82, 2.82, 2.82, 2.82]}, "by_charge": {"-2": {"no_atom_moved_in_this_functional": true, "nearest_atoms_Å": {"Sb": [2.61, 2.61, 2.66, 2.67]}, "guest_off_its_site_Å": 0.24, "largest_move_of_a_host_atom_Å": 0.34, "the_cell's_moment_μB": 0, "highest_filled_orbital": {"eV": -0.04, "percent_on_the_guest": 2}, "lowest_empty_orbital": {"eV": 1.62, "percent_on_the_guest": 0}}}}}, "structure": {"host": {"relaxed_in": "r²SCAN+rVV10", "relaxed_by": "our DFT code", "cell": {"a": 6.521}, "sites": [["In", "4a", 0, 0, 0], ["Sb", "4c", 0.25, 0.25, 0.25]], "starting_structure": "a measured one from the Crystallography Open Database"}, "defect_in_r²SCAN+rVV10": {"supercell_vectors_Å": [[9.781, 0.0, -9.781], [0.0, 9.781, -9.781], [9.781, 9.781, 0.0]], "the_16_nearest_atoms_from_the_guest_by_charge_Å": {"-2": [["Sb", 1.64, -1.3, -1.55], ["Sb", -1.56, -1.3, 1.63], ["Sb", -1.41, 1.76, -1.4], ["Sb", 1.45, 1.71, 1.44], ["In", 0.13, -2.99, -3.2], ["In", -3.21, -3.0, 0.13], ["In", -0.05, -3.0, 3.28], ["In", 3.28, -3.0, -0.05], ["In", -3.14, 0.35, -3.14], ["In", 3.19, 0.34, 3.2], ["In", 3.29, 0.19, -3.22], ["In", -3.22, 0.2, 3.29], ["In", -0.02, 3.44, -3.16], ["In", -3.16, 3.44, 0.0], ["In", 0.08, 3.42, 3.21], ["In", 3.21, 3.42, 0.08]]}}}, "notes": {"on all the methods": ["Charges from 0 to −2 were calculated, in a supercell of 54 atoms whose images lie 13.8 Å apart. There, at one mean-value k-point, away from Γ, VASP relaxed twelve defect structures with PBEsol, and then, with r²SCAN+rVV10, the best at each charge that the defect held. A relaxation stops, often at its first step in the second functional, once it is predicted to gain under 4 meV more in the first or 8 meV in the second (16 after its first step), and that gain is counted. One that runs out of steps may have up to 50 meV left. The size correction (after Kumagai and Oba) uses a static permittivity of 16.0, from our DFT code's perturbation theory with HSE06. That permittivity may not be converged. Of the structures in PBEsol, 4 began from random distortions, at a charge of −2. Where PBEsol left other forms near the best there, the lowest few were relaxed in r²SCAN+rVV10 too. That stage found no clearly lower state that is counted.", "No run was made at a positive charge, since the search stops where PBEsol shows no level of the defect's own for more holes, so such a state isn't ruled out.", "Only the nearest neighbours are listed, so longer bonds may be left out.", "Every value leaves out spin–orbit coupling.", "The host was relaxed with its symmetry kept. On a coarser k-mesh that both codes took, VASP's gap with the supercell's PAW files differs from our DFT code's in HSE06 by +0.021 eV (+5.8%), and in DD-RSH-CAM by +0.098 eV (+22.5%). The conduction-band bottom is set by our DFT code's gap, so depths below it from VASP's cells would change by as much against VASP's own.", "DD-RSH-CAM's share of exact exchange comes from the electronic permittivity in HSE06, since r²SCAN nearly closes the gap, and wasn't made self-consistent. Fitted to the screening in the random-phase approximation on r²SCAN's bands, its inverse range is 1.12 Å⁻¹.", "Spin–orbit coupling closes the host's gap in r²SCAN, or nearly does, and may invert its bands, so that gap's change may understate how far the edges move.", "The search can still miss a lower structure. In 91 settled defects of a random sample, twelve further random starting structures at each charge that they held lowered the least energy at some Fermi level by over 0.1 eV in 11, in r²SCAN's first supercell. The median of those falls was 0.4 eV (17% of the gap), and the largest 1.9 eV. Counting unstable charges too, 27 of 424 states fell by over 0.1 eV. This record's values include no such further random structures.", "To scale any error here, 0.1 eV is 28% of this crystal's gap in HSE06. The tests and other runs of ours that the methods' notes cite mostly used earlier builds of the programs."], "on r²SCAN+rVV10": ["Aligned by the mean electrostatic potential, HSE06's valence-band top lies 0.20 eV below r²SCAN+rVV10's, and its conduction-band bottom 0.05 eV above r²SCAN+rVV10's, whose gap is 0.11 eV with the supercell's settings. Spin–orbit coupling is left out, and may narrow that gap by up to a few tenths of an eV. Unless it is said below, a deep level stays put while those edges move, so its depth changes by that edge's shift.", "With r²SCAN+rVV10, VASP also relaxed the states that are stable or nearly so in a larger supercell, of 128 atoms whose images lie 18.4 Å apart, and corrected them likewise. That changed their energies by +0.03 eV at −2. In that cell they and the perfect crystal were last relaxed with four k-points in place of one, which by itself changed their energies by up to 0.01 eV. The results include those changes, while the structures are the first cell's. Any other charge takes the change of the nearest one that was repeated. Counting from the valence-band top, the first cell alone gave (0/−1) shallow, about 0.016 eV from the valence-band top by a hydrogen-like model; (−1/−2) shallow, about 0.066 eV from the valence-band top by a hydrogen-like model.", "The level (0/−1) is shallow: no deeper state of its hole was found by a search that began in PBEsol, and a hydrogen-like model with a calculated band mass of 0.31 free-electron masses binds it by roughly 0.016 eV. The level (−1/−2) is shallow: no deeper state of its hole was found by a search that began in PBEsol, and a hydrogen-like model with a calculated band mass of 0.31 free-electron masses binds it by roughly 0.066 eV.", "At a charge of −2, it has 4 Sb at 2.61 to 2.67 Å, where In had 4 Sb at 2.82 Å.", "The chemical potentials rest on energies at 0 K in r²SCAN+rVV10, by our DFT code, of the elements, the host and any competing phases, each relaxed within its symmetry and searched for lower magnetic states in small cells. Those phases were picked from lists of known and predicted crystals by earlier calculations and learned potentials' estimates, so one may have been missed. Unmeasured cells that seem to be only the host with a little of the guest weren't counted."], "on HSE06": ["Our DFT code then relaxed the perfect cell and two of the defect's structures in HSE06, on the same lattice but without dispersion forces. The perfect cell's atoms hardly moved. The valence-band top is the perfect cell's highest level, moved by HSE06's step from its k-point to the true top, and the gap of 0.4 eV is HSE06's by our DFT code. Spin–orbit coupling is left out, and may narrow that gap by up to a few tenths of an eV.", "At each structure's end our DFT code searched for a lower electronic state, with the net spin free. The atoms were held in that search, so it can miss a state that is lower only once they have moved. For the states that count it found none more than 0.03 eV lower.", "With r²SCAN+rVV10, VASP also relaxed the states that are stable or nearly so in a larger supercell, of 128 atoms whose images lie 18.4 Å apart, and corrected them likewise. That changed their energies by +0.03 eV at −2. In that cell they and the perfect crystal were last relaxed with four k-points in place of one, which by itself changed their energies by up to 0.01 eV. HSE06 wasn't run in that cell, and its energies at those charges are given the same changes. Any other charge takes the change of the nearest one that was repeated.", "As the Fermi level rises through the gap, the defect's charge goes from 0 to −1, then −2. (0/−1) is shallow: no deeper state of its hole was found, and a hydrogen-like model with a calculated band mass of 0.31 free-electron masses binds it by roughly 0.016 eV. (−1/−2) is shallow: no deeper state of its hole was found, and a hydrogen-like model with a calculated band mass of 0.31 free-electron masses binds it by roughly 0.066 eV. No positive state was found to be stable in the gap.", "Counting from the valence-band top, the study from r²SCAN+rVV10's energies, in the same gap, has (0/−1) shallow, about 0.016 eV from the valence-band top by a hydrogen-like model; (−1/−2) shallow, about 0.066 eV from the valence-band top by a hydrogen-like model.", "At a charge of −2, it has 4 Sb at 2.62 to 2.68 Å, where In had 4 Sb at 2.82 Å.", "In HSE06 some of the charge is in a band at a charge of −1, so that state is left out.", "The defect's own relaxation in HSE06 gained 0.01 eV at −2.", "These further numbers aren't settled. A state at a charge of −1 isn't counted, since some of the charge is in a band. If it is counted, then by HSE06's own states, at −1 and −2, (−1/−2) lies 0.13 eV below the conduction-band bottom. The energy of so spread a hole depends on the cell. At its one k-point, the perfect crystal's highest filled level lies 0.17 eV below the valence-band top, and the hole gains up to 0.07 eV by exchange with itself.", "A shallow level's depth isn't the hybrid's own, since the model takes the mass and permittivity that the study in r²SCAN used."], "on DD-RSH-CAM": ["Our DFT code then relaxed the perfect cell and two of the defect's structures in DD-RSH-CAM, on the same lattice but without dispersion forces. The perfect cell's atoms hardly moved. The valence-band top is the perfect cell's highest level, moved by DD-RSH-CAM's step from its k-point to the true top, and the gap of 0.4 eV is DD-RSH-CAM's by our DFT code. Spin–orbit coupling is left out, and may narrow that gap by up to a few tenths of an eV. DD-RSH-CAM's share of exact exchange falls from 100% at short range to 7% at long range, which is the inverse of the crystal's electronic permittivity, and is half way between at 0.4 Å.", "At each structure's end our DFT code searched for a lower electronic state, with the net spin free. The atoms were held in that search, so it can miss a state that is lower only once they have moved. For the states that count it found none more than 0.03 eV lower.", "With r²SCAN+rVV10, VASP also relaxed the states that are stable or nearly so in a larger supercell, of 128 atoms whose images lie 18.4 Å apart, and corrected them likewise. That changed their energies by +0.03 eV at −2. In that cell they and the perfect crystal were last relaxed with four k-points in place of one, which by itself changed their energies by up to 0.01 eV. DD-RSH-CAM wasn't run in that cell, and its energies at those charges are given the same changes. Any other charge takes the change of the nearest one that was repeated.", "As the Fermi level rises through the gap, the defect's charge goes from 0 to −1, then −2. (0/−1) is shallow: no deeper state of its hole was found, and a hydrogen-like model with a calculated band mass of 0.31 free-electron masses binds it by roughly 0.016 eV. (−1/−2) is shallow: no deeper state of its hole was found, and a hydrogen-like model with a calculated band mass of 0.31 free-electron masses binds it by roughly 0.066 eV. No positive state was found to be stable in the gap.", "Counting from the valence-band top, the study from r²SCAN+rVV10's energies, in HSE06's gap of 0.4 eV, has (0/−1) shallow, about 0.016 eV from the valence-band top by a hydrogen-like model; (−1/−2) shallow, about 0.066 eV from the valence-band top by a hydrogen-like model.", "At a charge of −2, it has 4 Sb at 2.61 to 2.67 Å, where In had 4 Sb at 2.82 Å.", "In DD-RSH-CAM some of the charge is in a band at a charge of −1, so that state is left out.", "The defect's own relaxation in DD-RSH-CAM gained 0.00 eV at −2.", "These further numbers aren't settled. A state at a charge of −1 isn't counted, since some of the charge is in a band. If it is counted, then by DD-RSH-CAM's own states, at −1 and −2, (−1/−2) lies 0.15 eV below the conduction-band bottom. The energy of so spread a hole depends on the cell. At its one k-point, the perfect crystal's highest filled level lies 0.15 eV below the valence-band top, and the hole gains up to 0.11 eV by exchange with itself.", "A shallow level's depth isn't the hybrid's own, since the model takes the mass and permittivity that the study in r²SCAN used."]}, "run_times": ["HSE06 single point, with a search for lower states, in our DFT code (54 atoms): 195 s on 8 vCPUs (AMD EPYC).", "HSE06 relaxation, with a search for lower states, in our DFT code, 3 runs (54 atoms): 96 to 1,430 s each on 8 vCPUs (AMD EPYC, Intel Xeon).", "HSE06 band edges of the host in our DFT code (2 atoms): 6 s on 16 vCPUs (AMD EPYC).", "DD-RSH-CAM single point, with a search for lower states, in our DFT code (54 atoms): 255 s on 8 vCPUs (AMD EPYC).", "DD-RSH-CAM relaxation, with a search for lower states, in our DFT code, 3 runs (54 atoms): 141 to 923 s each on 8 vCPUs (AMD EPYC, Intel Xeon).", "DD-RSH-CAM band edges of the host in our DFT code (2 atoms): 6 s on 16 vCPUs (AMD EPYC).", "HSE06 single point of a reference in our DFT code, 2 runs (1 atoms): 7 to 15 s each on 8 vCPUs (AMD EPYC).", "r²SCAN+rVV10 single point, with a search for lower states, in our DFT code, 2 runs (54 atoms): 46 to 142 s each on 8 vCPUs (AMD EPYC, Intel Xeon).", "r²SCAN+rVV10 single point of a reference in our DFT code, 2 runs (1 atoms): 2 to 3 s each on 8 vCPUs (AMD EPYC)."]}